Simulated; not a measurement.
{"formula": "Tl2OsCl6", "space_group": "I4/mmm", "property": "band gap", "method": {"name": "HSE06, without phonons or spin–orbit coupling", "program": "dft", "known_error": "In our one test on a magnet of a 4d or 5d metal HSE06's gap was about 2 eV wider than the measured one, and in 44 magnetic insulators of 3d metals it missed by 0.7 eV on average."}, "notes": ["Whether the gap is direct is judged in the zone of the magnetic cell, which is twice as large as the crystal's primitive cell and folds its bands.", "Spin–orbit coupling, which is left out, may narrow this gap.", "In our tests on 202 insulators with thallium, it took 0.15 eV off the gap in the median, and up to 1.0.", "HSE06 with spin–orbit coupling isn't set up here for magnets.", "The remaining notes are on the crystal's structure and ground state.", "The magnetic orders were compared without spin–orbit coupling, which is strong on Os, and can change which is lowest.", "r²SCAN+rVV10 can choose the wrong magnetic order, or give one to a crystal that really has none."], "caution": "The crystal's structure or ground state is in some doubt; see the notes after the results.", "values": {"band_gap_eV": 1.46, "gap_type": "indirect", "least_direct_gap_eV": 1.58, "band_gap_with_spin_orbit_eV": null}, "structure": {"cell": {"a": 7.013, "c": 9.247}, "sites": [["Tl", "4d", 0, 0.5, 0.25], ["Os", "2a", 0, 0, 0], ["Cl", "4e", 0, 0, 0.2488], ["Cl", "8h", 0.2369, 0.2369, 0]], "relaxed_in": "r²SCAN+rVV10", "starting_structure": "a calculated one, made by putting other elements into a structure from the Materials Project or the Crystallography Open Database and relaxing it with the learned potential PET-OMat"}, "ground_state": {"method": "r²SCAN+rVV10", "program": "dft", "energy_above_hull_meV_per_atom": 0, "band_gap_eV": 0.29, "band_gap_with_spin_orbit_eV": 0.0, "magnetic_order": "antiferromagnetic", "kind_of_order_is_decided_in_this_method": false}, "notes_on_the_results": {"notes": ["The remaining notes are on the crystal's structure and ground state.", "The crystal's relaxation began in space group Fm-3m with 9 atoms in the primitive cell, and didn't keep that symmetry.", "The magnetic order is undecided, since the states that were compared may fill their orbitals differently.", "Against the structure on which the magnetic orders were first compared, the lowest one's relaxation strains the crystal by up to 4.3% and shifts atoms by up to 0.08 Å."]}, "run_times": {"this_property": ["HSE06 single point with band energies (18 atoms, 3×3×3 k-mesh, bands at 8 k-points, spin-polarised): 32 s on 16 vCPUs (AMD EPYC)."]}}